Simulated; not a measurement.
{"subject": "Diffusion of S in place of Al, with one Al vacancy, along the coincidence interface of RhAl(110) with O-terminated α-quartz SiO2(0001)", "series": ["Vacancies, alone or with a guest, diffusing along the coincidence interface of RhAl(110) with O-terminated α-quartz SiO2(0001), in which the moving element changes", "Diffusion of S in place of Al, with one Al vacancy, along interfaces of RhAl (CsCl type), in which the liner or cap changes"], "method": "Plane-wave PAW r²SCAN, at a cutoff of 540 eV, with no spin–orbit coupling, zero-point energy, tunnelling or entropy. The periodic cell has 224 sites and one defect, 8.4 Å from its images. Its size is fixed, as are the atoms at its second interface, 12.4 Å away through the RhAl and 11.0 Å on the other side. The perfect crystal's cell has 128 sites, and meshes that are about as dense. A learned potential proposed the defect's forms and the hops between them, some of several atoms at once, from 4.5 Å into the RhAl, where heights are negative, to 1.0 Å beyond the interface. The guest wasn't tried on the sites of the SiO2 or inside that, where it may lie lower. An optimiser of ours then relaxed on r²SCAN's forces the forms that might be lowest, and the forms and saddles of the lowest routes, aiming at 0.03 eV/Å, on 3 k-points and with a Gaussian smearing of 0.25 eV. Those runs had no spin. It passed by those of the host's hops that the potential, corrected by the case's DFT results, put about 0.3 eV or more under their route's top. For some lesser hop it found only a path that stays under the route's top, and no saddle. Hops in which atoms pass from site to site in a ring round the cell, or that take an antisite about half its width from the rest of the defect, were left out. Each relaxed hop was traced from end to end, in steps that move no atom by more than about 1 Å, so a short one may have no points but its ends and its top. No frequencies were calculated. Each energy is a single point on 21 k-points, with a search for lower electronic states, extrapolated from a smearing of 0.15 eV. There the program solves a few k-points and interpolates to the rest, and the search's trials take a coarser mesh. The other methods are such single points on r²SCAN's deciding structures, on 21 k-points, scaled to their own volume of RhAl: PBEsol (510 eV, lengths × 0.9977) and RPBE (510 eV, lengths × 1.0142). Lengths, charges and moments are r²SCAN's. A route is a chain of hops that carries S on without end, at least partly along the named direction, and its migration barrier is its highest point over that defect's lowest form. A guest and its vacancy or extra atom travel together, within about half the cell's width, so routes on which they part are left out. Of the host's atoms only Al was sent from site to site, so forms and routes with antisites weren't sought, though any that turned up count. They could raise or lower the barrier. Each migration barrier counts from the lowest state in its own cell, so where the interface binds the mover it can have a higher one than the crystal and still carry more.", "known_errors": "In random cases without a gap, a second search, twice as hard and on another potential, changed the easiest direction's value by 0.03 eV on average (2% of the mean value), and by over 0.1 eV in 4 of 32, and the other direction's by 0.02 eV on average (1% of the mean value), and by over 0.1 eV in 3 of 32. In tests, mostly of metals' grain boundaries, a new search in a cell of about twice the area changed the easiest direction's value by 0.15 eV on average (8% of the mean value), and by over 0.1 eV in 7 of 12, and the other direction's by 0.13 eV on average (6% of the mean value), and by over 0.1 eV in 3 of 11. One ordered boundary or interface at 0 K isn't a real one, which is more disordered and has many routes. ", "lab_check": "This sort missed its lab check, of activation energies along wires' interfaces. Differences between liners or caps were off by 0.39 eV, or 128% of their measured size. Real liners and caps are often amorphous, and ours are crystals.", "clean_interface": {"method": "r²SCAN", "surface_cells_of_wire_and_partner": [10, 6], "angle_between_their_shortest_lattice_vectors_deg": 0.0, "wire_strain_percent": 0, "partner_principal_strains_percent": [0.9, -1.1], "wire_thickness_A": 12.4, "partner_thickness_A": 11.0, "wire_atoms_in_a_full_layer": 20, "wire_atoms_added_at_the_interface": 2, "wires_outer_layers": [{"atoms": 2, "spacing_from_the_partners_first_layer_A": 0.04}, {"atoms": 20, "spacing_from_the_partners_first_layer_A": 2.06}], "pairs_across_the_interface": {"Al-O": {"shortest_A": 1.72, "within_2.24_A": {"pairs_per_nm2": 12.8, "mean_A": 1.83}}, "Al-Si": {"shortest_A": 2.69, "within_2.78_A": {"pairs_per_nm2": 0.8, "mean_A": 2.69}}, "Rh-O": {"shortest_A": 2.26, "within_2.5_A": {"pairs_per_nm2": 2.4, "mean_A": 2.31}}, "Rh-Si": {"shortest_A": 3.27}}, "work_of_parting_one_layer_within_the_wire_J_m2": 3.95, "found_by": "learned potentials' searches over translations and the number of the wire's formula units, with the lowest forms relaxed in r²SCAN. The orientation and termination were chosen, and the interface was kept sharp.", "antisites": "The clean interface already has Rh on a site of the crystal's Al (1.0 Å from the plane). Sites here are named by their atoms in the clean cell. So a guest or vacancy in such an atom's place is really on the other sublattice, and its binding includes that antisite's removal, while the other element in its place restores the crystal's order."}, "doubts": ["Some of these results are doubtful; see the notes after them."], "in_the_perfect_crystal": [{"defect": "S in place of Al, with one Al vacancy", "searched": {"PET-MAD": {"starts": 20, "forms": 4, "paths": 5}, "r²SCAN": {"forms": 2, "paths": 2}}, "forms": [{"form": "A", "S": {"neighbours_A": {"Rh": [2.31, 2.31, 2.31, 2.31]}, "next_atom_beyond_those_A": 2.97, "Voronoi_volume_A3": 14.2, "from_the_nearest_Al_site_A": 0.54, "Bader_charge_e": -0.4}, "emptiest_Al_site_before_it_was_emptied": {"neighbours_A": {"Rh": [2.58, 2.58, 2.58, 2.58, 2.58, 2.58, 2.58, 2.58], "Al": [2.98, 2.98, 2.98, 2.98, 2.98, 2.98]}, "next_atom_beyond_those_A": 4.21, "Voronoi_volume_A3": 13.2}, "nearest_atom_to_that_site_now_A": 2.44, "S_to_that_A": 2.44, "over_the_lowest_form_eV": {"r²SCAN": 0.0}}, {"form": "B", "S": {"neighbours_A": {"Rh": [2.33, 2.33, 2.41, 2.41]}, "next_atom_beyond_those_A": 2.65, "Voronoi_volume_A3": 13.3, "from_the_nearest_Al_site_A": 0.41, "Bader_charge_e": -0.52}, "emptiest_Al_site_before_it_was_emptied": {"neighbours_A": {"Rh": [2.58, 2.58, 2.58, 2.58, 2.58, 2.58, 2.58, 2.58], "Al": [2.98, 2.98, 2.98, 2.98, 2.98, 2.98]}, "next_atom_beyond_those_A": 4.21, "Voronoi_volume_A3": 13.2}, "nearest_atom_to_that_site_now_A": 2.59, "S_to_that_A": 3.88, "over_the_lowest_form_eV": {"r²SCAN": 0.57}}], "main_hops": [{"hop": 1, "between_forms": ["A", "A"], "atoms_that_move_A": [["S", 1.9]], "S_at_the_top": {"neighbours_A": {"Rh": [2.23, 2.23, 2.23, 2.23]}, "next_atom_beyond_those_A": 3.32, "Voronoi_volume_A3": 16.5, "Bader_charge_e": -0.45}, "top_over_its_two_ends_eV": {"r²SCAN": [0.68, 0.68]}, "top_over_the_lowest_form_eV": {"r²SCAN": 0.68}}, {"hop": 2, "between_forms": ["A", "B"], "atoms_that_move_A": [["Al", 2.88]], "Al_at_the_top": {"neighbours_A": {"Rh": [2.32, 2.32, 2.35, 2.35], "S": [2.46]}, "next_atom_beyond_those_A": 3.24, "Voronoi_volume_A3": 16.6, "Bader_charge_e": 2.1}, "top_over_its_two_ends_eV": {"r²SCAN": [2.12, 1.55]}, "top_over_the_lowest_form_eV": {"r²SCAN": 2.12}}], "lowest_route_in_any_direction": {"hops_in_a_repeat": 5, "repeat_A": 2.98, "highest_hop": 2, "migration_barrier_eV": {"r²SCAN": 2.12, "PBEsol": 2.12, "RPBE": 1.87}}}], "at_the_interface": [{"defect": "S in place of Al, with one Al vacancy", "searched": {"PET-MAD": {"starts": 292, "forms": 381, "paths": 436}, "r²SCAN": {"forms": 75, "paths": 40, "further_tops_looked_at": 37}}, "forms": [{"form": "A", "S": {"height_A": -1.5, "neighbours_A": {"Rh": [2.33, 2.38, 2.39, 2.39, 2.44, 2.56]}, "next_atom_beyond_those_A": 3.12, "Voronoi_volume_A3": 14.9, "from_the_nearest_Al_site_A": 0.71, "Bader_charge_e": -0.51, "moment_muB": 0.0}, "emptiest_Al_site_before_it_was_emptied": {"height_A": -3.27, "neighbours_A": {"Rh": [2.44, 2.49, 2.56, 2.57, 2.58, 2.59, 2.59, 2.6]}, "next_atom_beyond_those_A": 2.94, "Voronoi_volume_A3": 13.0}, "nearest_atom_to_that_site_now_A": 2.18, "S_to_that_A": 2.78, "host_atoms_well_off_their_sites": 3, "over_the_lowest_form_eV": {"r²SCAN": 0.0}}, {"form": "B", "S": {"height_A": -1.53, "neighbours_A": {"Rh": [2.19, 2.2, 2.29, 2.37]}, "next_atom_beyond_those_A": 2.8, "Voronoi_volume_A3": 15.2, "from_the_nearest_Al_site_A": 0.69, "Bader_charge_e": -0.32}, "emptiest_Al_site_before_it_was_emptied": {"height_A": -3.22, "neighbours_A": {"Rh": [2.44, 2.47, 2.57, 2.57, 2.59, 2.6, 2.6, 2.61], "Al": [2.96, 2.96, 2.96, 2.99, 3.02, 3.08]}, "next_atom_beyond_those_A": 4.2, "Voronoi_volume_A3": 13.0}, "nearest_atom_to_that_site_now_A": 2.33, "S_to_that_A": 2.33, "over_the_lowest_form_eV": {"r²SCAN": 1.38}}, {"form": "C", "S": {"height_A": -1.46, "neighbours_A": {"Rh": [2.33, 2.4, 2.4, 2.41, 2.41, 2.46], "O": [2.64], "Al": [2.86]}, "next_atom_beyond_those_A": 3.22, "Voronoi_volume_A3": 14.2, "from_the_nearest_Al_site_A": 0.45, "Bader_charge_e": -0.4}, "emptiest_Al_site_before_it_was_emptied": {"height_A": -3.26, "neighbours_A": {"Rh": [2.44, 2.46, 2.57, 2.57, 2.58, 2.58, 2.58, 2.59], "Al": [2.93, 2.94, 2.97, 3.02, 3.11, 3.15]}, "next_atom_beyond_those_A": 3.87, "Voronoi_volume_A3": 12.9}, "nearest_atom_to_that_site_now_A": 2.36, "S_to_that_A": 2.77, "over_the_lowest_form_eV": {"r²SCAN": 1.66}}, {"form": "D", "S": {"height_A": -1.41, "neighbours_A": {"Rh": [2.25, 2.25, 2.38]}, "next_atom_beyond_those_A": 3.1, "Voronoi_volume_A3": 20.4, "from_the_nearest_Al_site_A": 1.52, "Bader_charge_e": -0.42}, "antisites": ["Rh on Al, 3.1 Å from the empty site"], "atoms_between_sites": ["Al", "O", "S"], "element_of_the_empty_site": "Al", "emptiest_Al_site_before_it_was_emptied": {"height_A": -3.22, "neighbours_A": {"Rh": [2.44, 2.47, 2.57, 2.57, 2.59, 2.6, 2.6, 2.61], "Al": [2.96, 2.96, 2.96, 2.99, 3.02, 3.08]}, "next_atom_beyond_those_A": 4.2, "Voronoi_volume_A3": 13.0}, "nearest_atom_to_that_site_now_A": 1.97, "S_to_that_A": 1.97, "host_atoms_well_off_their_sites": 3, "over_the_lowest_form_eV": {"r²SCAN": 1.79}}, {"form": "E", "S": {"height_A": -1.94, "neighbours_A": {"Rh": [2.38, 2.45, 2.46, 2.57], "Al": [2.49, 2.62, 2.75], "O": [3.07]}, "next_atom_beyond_those_A": 3.5, "Voronoi_volume_A3": 17.4, "from_the_nearest_Al_site_A": 1.67, "Bader_charge_e": -0.88, "moment_muB": 0.01}, "antisites": ["Rh on Al, 4.1 Å from the empty site"], "atoms_between_sites": ["Al", "O", "S"], "element_of_the_empty_site": "Al", "emptiest_Al_site_before_it_was_emptied": {"height_A": -1.02, "neighbours_A": {"O": [1.79]}, "next_atom_beyond_those_A": 2.5, "Voronoi_volume_A3": 14.1}, "nearest_atom_to_that_site_now_A": 2.1, "S_to_that_A": 3.04, "host_atoms_well_off_their_sites": 3, "over_the_lowest_form_eV": {"r²SCAN": 2.33}}, {"form": "F", "S": {"height_A": -2.62, "neighbours_A": {"Rh": [2.19, 2.2, 2.42, 2.42]}, "next_atom_beyond_those_A": 2.8, "Voronoi_volume_A3": 14.5, "from_the_nearest_Al_site_A": 0.71, "Bader_charge_e": -0.41}, "emptiest_Al_site_before_it_was_emptied": {"height_A": -0.99, "neighbours_A": {"O": [1.75]}, "next_atom_beyond_those_A": 2.58, "Voronoi_volume_A3": 13.1}, "nearest_atom_to_that_site_now_A": 1.81, "S_to_that_A": 2.48, "host_atoms_well_off_their_sites": 1, "over_the_lowest_form_eV": {"r²SCAN": 2.57}}, {"form": "G", "S": {"height_A": -1.79, "neighbours_A": {"Rh": [2.17, 2.22, 2.29, 2.35], "Al": [2.25]}, "next_atom_beyond_those_A": 3.08, "Voronoi_volume_A3": 14.4, "from_the_nearest_Al_site_A": 1.25, "Bader_charge_e": -0.72, "moment_muB": 0.0}, "emptiest_Al_site_before_it_was_emptied": {"height_A": -1.02, "neighbours_A": {"O": [1.79]}, "next_atom_beyond_those_A": 2.5, "Voronoi_volume_A3": 14.1}, "nearest_atom_to_that_site_now_A": 1.83, "S_to_that_A": 3.09, "host_atoms_well_off_their_sites": 1, "over_the_lowest_form_eV": {"r²SCAN": 3.07}}, {"form": "H", "S": {"height_A": -2.79, "neighbours_A": {"Rh": [2.16, 2.23, 2.4, 2.49, 2.67]}, "next_atom_beyond_those_A": 2.78, "Voronoi_volume_A3": 13.1, "from_the_nearest_Al_site_A": 0.53, "Bader_charge_e": -0.41}, "emptiest_Al_site_before_it_was_emptied": {"height_A": -1.02, "neighbours_A": {"O": [1.79]}, "next_atom_beyond_those_A": 2.5, "Voronoi_volume_A3": 14.1}, "nearest_atom_to_that_site_now_A": 1.88, "S_to_that_A": 3.85, "over_the_lowest_form_eV": {"r²SCAN": 3.18}}], "main_hops": [{"hop": 1, "between_forms": ["H", "G"], "atoms_that_move_A": [["S", 1.52], ["Al", 0.9]], "S_at_the_top": {"height_A": -2.19, "neighbours_A": {"Rh": [2.19, 2.2, 2.32, 2.43], "Al": [2.3]}, "next_atom_beyond_those_A": 3.06, "Voronoi_volume_A3": 14.1, "Bader_charge_e": -0.8}, "top_over_its_two_ends_eV": {"r²SCAN": [0.1, 0.21]}, "top_over_the_lowest_form_eV": {"r²SCAN": 3.27}}, {"hop": 2, "between_forms": ["one that isn't listed", "one that isn't listed"], "atoms_that_move_A": [["Al", 2.95], ["Al", 1.71]], "Al_at_the_top": {"height_A": -0.74, "neighbours_A": {"O": [1.92, 1.98]}, "next_atom_beyond_those_A": 2.49, "Voronoi_volume_A3": 13.7, "Bader_charge_e": 2.04}, "top_over_the_lowest_form_eV": {"r²SCAN": 3.42}}, {"hop": 3, "between_forms": ["H", "F"], "atoms_that_move_A": [["Al", 1.95]], "Al_at_the_top": {"height_A": -0.63, "neighbours_A": {"O": [1.72]}, "next_atom_beyond_those_A": 2.4, "Voronoi_volume_A3": 15.2, "Bader_charge_e": 2.1}, "top_over_its_two_ends_eV": {"r²SCAN": [0.31, 0.91]}, "top_over_the_lowest_form_eV": {"r²SCAN": 3.49}}, {"hop": 4, "between_forms": ["D", "E"], "atoms_that_move_A": [["Al", 3.0], ["S", 1.8]], "S_at_the_top": {"height_A": -1.14, "neighbours_A": {"Al": [2.28], "Rh": [2.28, 2.44, 2.67]}, "next_atom_beyond_those_A": 3.14, "Voronoi_volume_A3": 18.8, "Bader_charge_e": -0.76}, "top": "A saddle that converged only to 0.21 eV/Å.", "top_over_its_two_ends_eV": {"r²SCAN": [1.8, 1.26]}, "top_over_the_lowest_form_eV": {"r²SCAN": 3.59}}, {"hop": 5, "between_forms": ["one that isn't listed", "one that isn't listed"], "atoms_that_move_A": [["Al", 3.16]], "Al_at_the_top": {"height_A": -2.22, "neighbours_A": {"Rh": [2.27, 2.35, 2.37, 2.39], "S": [2.4]}, "next_atom_beyond_those_A": 3.28, "Voronoi_volume_A3": 17.1, "Bader_charge_e": 2.07}, "top_over_the_lowest_form_eV": {"r²SCAN": 4.08}}, {"hop": 6, "between_forms": ["C", "B"], "atoms_that_move_A": [["Al", 2.98], ["Al", 2.96]], "Al_at_the_top": {"height_A": -4.26, "neighbours_A": {"Rh": [2.29, 2.3, 2.3, 2.3]}, "next_atom_beyond_those_A": 3.1, "Voronoi_volume_A3": 16.6, "Bader_charge_e": 2.06}, "top_over_its_two_ends_eV": {"r²SCAN": [2.48, 2.76]}, "top_over_the_lowest_form_eV": {"r²SCAN": 4.14}}], "lowest_route_along_[001]": {"highest_hop": 3, "migration_barrier_eV": {"r²SCAN": 3.49, "PBEsol": 3.05, "RPBE": 3.03}}, "lowest_route_along_[1-10]": {"hops_in_a_repeat": 27, "repeat_A": {"[001]": 0.0, "[1-10]": 8.43}, "highest_hop": 6, "migration_barrier_eV": {"r²SCAN": 4.14, "PBEsol": 3.85, "RPBE": 3.63}}}], "result": {"in the perfect crystal": {"migration_barrier_eV": {"r²SCAN": 2.12, "PBEsol": 2.12, "RPBE": 1.87}}, "along [001]": {"migration_barrier_eV": {"r²SCAN": 3.49, "PBEsol": 3.05, "RPBE": 3.03}}, "along [1-10]": {"migration_barrier_eV": {"r²SCAN": 4.14, "PBEsol": 3.85, "RPBE": 3.63}}, "easiest_top_over_the_lowest_state_in_the_perfect_crystal_eV": {"r²SCAN": 1.73, "PBEsol": 1.79, "RPBE": 1.84}, "easiest_direction_less_the_perfect_crystal_eV": {"r²SCAN": 1.37, "PBEsol": 0.93, "RPBE": 1.15}, "with_the_segregation_energy_counted": {"about": "That difference plus the segregation energy is the change in the activation energy of the flux that this defect carries, while it's dilute and in equilibrium with the perfect crystal. A strongly bound one soon fills its sites, and then gains less. Another defect may carry more.", "easiest_direction_less_the_perfect_crystal_eV": {"r²SCAN": -0.38, "PBEsol": -0.33, "RPBE": -0.03}, "agreement": "In r²SCAN and PBEsol that flux has a lower activation energy along the interface. In RPBE the difference is within 0.05 eV of zero. They span 0.35 eV, or 92% of the largest."}, "log10_rates": {"about": "The common logarithm of (kT/h) exp(−E/kT), per second, with that migration barrier as E. The prefactor is assumed, and entropies and correlation are left out, so it may be off by a few powers of ten. It's for a defect that is already there.", "at_100_C": {"easiest direction": {"r²SCAN": -34.2, "PBEsol": -28.3, "RPBE": -28.0, "spread": 6.2}, "perfect crystal": {"r²SCAN": -15.7, "PBEsol": -15.7, "RPBE": -12.4, "spread": 3.3}}, "at_400_C": {"easiest direction": {"r²SCAN": -13.0, "PBEsol": -9.7, "RPBE": -9.5, "spread": 3.5}, "perfect crystal": {"r²SCAN": -2.7, "PBEsol": -2.7, "RPBE": -0.9, "spread": 1.8}}}}, "structures": {"of": "S in place of Al, with one Al vacancy, at the interface, relaxed in r²SCAN", "cell_A": [[0.0, 8.4245, 0.0], [-14.8926, 0.0, 0.0], [0.5693, 0.2004, 23.4122]], "interface_at_z_A": 11.71, "symbols": "Rh Rh Rh Rh Rh Rh Rh Rh Rh Rh Si Si Si Si Si Si O O O O O O O O O O O O Al Al Al Al Al Al Al Al Al Al Rh Rh Rh Rh Rh Rh Rh Rh Rh Rh Rh Rh Rh Rh Rh Rh Rh Rh Rh Rh Rh Rh Rh Rh Rh Rh Rh Rh Rh Rh Rh Rh Rh Rh Rh Rh Rh Rh Rh Rh Rh Rh Rh Rh Rh Rh Rh Rh Rh Rh O O O O O O O O O O O O Si Si Si Si Si Si O O O O O O O O O O O O Si Si Si Si Si Si O O O O O O O O O O O O Si Si Si Si Si Si O O O O O O O O O O O O Si Si Si Si Si Si O O O O O O O O O O O O Rh Al Al Al Al Al Al Al Al Al Al Al Al Al Al Al Al Al Al Al Al Al Al Al Al Al Al Al Al Al Al Al Al Al Al Al Al Al Al Al Al Al Al Al Al Al Al Al Al Al S", "lowest_form_A": [[3.17, -7.26, 0.22], [3.1, -3.17, 0.22], [6.03, -7.34, 0.19], [6.08, -2.98, 0.19], [9.06, -7.19, 0.19], [9.14, -3.03, 0.22], [12.22, -7.29, 0.12], [12.11, -3.0, 0.2], [0.2, -7.35, 0.22], [0.26, -3.02, 0.2], [14.71, -5.63, 20.79], [9.77, -5.46, 20.76], [4.69, -5.9, 20.79], [12.27, -1.31, 20.73], [7.25, -1.42, 20.7], [2.27, -1.64, 20.82], [13.47, -5.75, 21.83], [8.57, -5.67, 21.83], [3.28, -5.98, 21.59], [11.27, -1.56, 21.98], [5.92, -1.59, 21.62], [0.87, -1.76, 21.62], [10.96, -4.73, 21.54], [5.82, -5.61, 21.92], [0.83, -4.96, 21.92], [8.46, -0.96, 21.65], [3.32, -1.21, 22.04], [13.46, -0.4, 21.31], [4.72, -5.04, 0.03], [5.04, -0.74, 22.9], [8.15, -4.8, 23.32], [8.23, -0.65, 23.36], [11.28, -4.9, 23.24], [10.59, -0.75, 0.02], [14.21, -4.83, 23.27], [14.55, -0.77, 22.61], [2.4, -5.01, 22.83], [1.74, -0.86, 0.12], [3.2, -5.09, 2.19], [3.22, -0.88, 2.18], [6.18, -5.07, 2.15], [6.17, -0.86, 2.17], [9.15, -5.07, 2.14], [9.15, -0.85, 2.15], [12.14, -5.1, 2.11], [12.12, -0.85, 2.16], [0.22, -5.07, 2.13], [0.2, -0.9, 2.19], [3.21, -2.98, 4.29], [3.2, -7.19, 4.28], [6.19, -2.98, 4.26], [6.18, -7.18, 4.25], [9.14, -2.97, 4.24], [9.15, -7.19, 4.21], [12.13, -2.99, 4.24], [12.13, -7.18, 4.24], [0.22, -2.98, 4.27], [0.22, -7.2, 4.25], [3.21, -0.88, 6.35], [3.21, -5.08, 6.34], [6.2, -0.87, 6.31], [6.19, -5.09, 6.32], [9.15, -0.88, 6.27], [9.16, -5.08, 6.3], [12.14, -0.88, 6.3], [12.15, -5.09, 6.28], [0.24, -0.88, 6.32], [0.23, -5.09, 6.32], [3.24, -7.19, 8.42], [3.21, -2.99, 8.46], [6.22, -7.25, 8.38], [6.21, -2.97, 8.47], [9.17, -7.21, 8.36], [9.17, -3.02, 8.46], [12.13, -7.22, 8.36], [12.14, -2.99, 8.37], [0.26, -7.21, 8.43], [0.24, -2.98, 8.42], [3.22, -5.18, 10.37], [3.23, -0.87, 10.39], [6.42, -5.22, 10.24], [6.25, -0.85, 10.37], [9.15, -5.28, 10.42], [9.12, -0.79, 10.31], [12.09, -5.03, 10.36], [12.12, -1.0, 10.3], [15.03, -5.06, 10.34], [15.11, -1.01, 10.48], [12.15, -5.02, 13.37], [7.74, -3.16, 12.44], [2.31, -3.95, 12.13], [9.32, -0.84, 13.14], [5.31, -7.95, 12.12], [14.64, -0.43, 13.06], [10.65, -7.07, 12.53], [6.94, -6.29, 13.36], [1.39, -6.9, 12.42], [10.3, -3.13, 12.71], [4.54, -2.7, 12.42], [13.39, -2.76, 12.65], [10.4, -8.18, 13.66], [6.0, -7.58, 13.54], [0.86, -7.82, 13.61], [8.94, -2.43, 13.31], [3.44, -3.55, 13.24], [13.09, -3.84, 13.86], [14.48, -4.43, 14.43], [9.26, -5.14, 13.88], [4.2, -4.81, 13.93], [11.86, -0.58, 14.0], [6.81, -0.44, 14.11], [2.1, -0.24, 14.25], [9.97, -7.4, 14.99], [4.89, -7.23, 14.66], [15.07, -6.99, 14.82], [8.24, -2.56, 14.78], [2.66, -2.79, 14.44], [12.4, -2.95, 15.04], [14.56, -5.64, 15.51], [9.44, -5.89, 15.34], [4.42, -5.78, 15.2], [12.04, -1.46, 15.49], [7.16, -1.44, 15.33], [2.21, -1.48, 15.26], [13.08, -5.88, 16.1], [8.02, -5.97, 16.05], [3.02, -5.99, 15.95], [10.59, -1.38, 16.14], [5.79, -2.0, 15.96], [0.77, -1.7, 15.97], [10.55, -5.2, 16.3], [5.52, -5.19, 16.25], [0.64, -5.23, 16.73], [8.0, -0.72, 16.5], [3.28, -1.21, 16.43], [13.21, -0.82, 16.37], [11.93, -5.43, 17.14], [6.9, -5.41, 17.06], [2.15, -5.52, 17.21], [9.41, -1.04, 17.22], [4.73, -1.44, 17.07], [14.61, -1.24, 17.1], [12.34, -4.08, 17.92], [7.41, -4.01, 17.68], [2.77, -4.18, 17.85], [9.73, -8.1, 17.98], [5.21, -0.01, 17.63], [15.12, 0.04, 17.95], [11.82, -6.61, 18.24], [6.76, -6.46, 18.28], [2.19, -6.68, 18.33], [9.33, -2.32, 18.19], [4.65, -2.46, 18.33], [14.39, -2.47, 18.12], [10.86, -7.64, 19.02], [6.01, -7.76, 18.86], [1.24, -7.76, 19.05], [8.4, -3.48, 18.84], [3.73, -3.6, 18.99], [13.46, -3.49, 18.94], [14.41, -4.67, 19.54], [9.33, -4.67, 19.4], [4.66, -4.73, 19.67], [11.65, -0.55, 19.45], [7.05, -0.38, 19.48], [2.16, -0.49, 19.7], [10.22, -6.95, 20.3], [4.99, -7.3, 20.03], [15.31, -7.01, 20.22], [7.54, -2.88, 20.05], [2.77, -3.0, 20.16], [12.77, -2.75, 20.18], [13.54, -7.22, 10.65], [4.67, -2.97, 2.18], [4.67, -7.19, 2.17], [7.64, -2.96, 2.13], [7.62, -7.18, 2.13], [10.64, -2.98, 2.16], [10.65, -7.17, 2.08], [13.6, -2.97, 2.12], [13.62, -7.2, 2.14], [1.71, -2.99, 2.2], [1.7, -7.18, 2.17], [4.72, -0.88, 4.26], [4.71, -5.08, 4.25], [7.65, -0.87, 4.21], [7.68, -5.08, 4.23], [10.64, -0.87, 4.21], [10.62, -5.09, 4.21], [13.61, -0.88, 4.22], [13.63, -5.09, 4.18], [1.72, -0.88, 4.22], [1.71, -5.09, 4.23], [4.71, -7.2, 6.36], [4.74, -2.98, 6.4], [7.68, -7.19, 6.36], [7.68, -2.98, 6.45], [10.64, -7.19, 6.3], [10.62, -2.99, 6.36], [13.63, -7.2, 6.35], [13.63, -2.99, 6.36], [1.73, -7.2, 6.38], [1.72, -2.98, 6.39], [4.78, -5.09, 8.43], [4.77, -0.9, 8.44], [10.61, -5.1, 8.38], [10.54, -0.92, 8.34], [13.61, -5.12, 8.39], [13.68, -0.87, 8.42], [1.72, -5.1, 8.43], [1.73, -0.88, 8.47], [4.86, -3.02, 10.71], [4.67, -7.13, 10.7], [7.7, -2.99, 10.56], [7.81, -5.05, 12.58], [10.58, -2.94, 10.77], [10.92, -7.29, 10.72], [13.58, -3.04, 10.78], [13.1, -0.94, 12.51], [1.73, -3.01, 10.71], [1.66, -7.22, 10.72], [10.59, -5.08, 12.6], [7.74, -7.2, 10.2]], "top_of_the_easiest_route_A": [[3.17, -7.26, 0.22], [3.1, -3.17, 0.22], [6.03, -7.34, 0.19], [6.08, -2.98, 0.19], [9.06, -7.19, 0.19], [9.14, -3.03, 0.22], [12.22, -7.29, 0.12], [12.11, -3.0, 0.2], [0.2, -7.35, 0.22], [0.26, -3.02, 0.2], [14.71, -5.63, 20.79], [9.77, -5.46, 20.76], [4.69, -5.9, 20.79], [12.27, -1.31, 20.73], [7.25, -1.42, 20.7], [2.27, -1.64, 20.82], [13.47, -5.75, 21.83], [8.57, -5.67, 21.83], [3.28, -5.98, 21.59], [11.27, -1.56, 21.98], [5.92, -1.59, 21.62], [0.87, -1.76, 21.62], [10.96, -4.73, 21.54], [5.82, -5.61, 21.92], [0.83, -4.96, 21.92], [8.46, -0.96, 21.65], [3.32, -1.21, 22.04], [13.46, -0.4, 21.31], [4.72, -5.04, 0.03], [5.04, -0.74, 22.9], [8.15, -4.8, 23.32], [8.23, -0.65, 23.36], [11.28, -4.9, 23.24], [10.59, -0.75, 0.02], [14.21, -4.83, 23.27], [14.55, -0.77, 22.61], [2.4, -5.01, 22.83], [1.74, -0.86, 0.12], [3.2, -5.08, 2.19], [3.22, -0.86, 2.18], [6.18, -5.05, 2.16], [6.17, -0.84, 2.19], [9.14, -5.05, 2.16], [9.14, -0.83, 2.16], [12.13, -5.08, 2.11], [12.11, -0.83, 2.16], [0.21, -5.06, 2.13], [0.2, -0.88, 2.19], [3.2, -2.94, 4.29], [3.2, -7.18, 4.29], [6.18, -2.95, 4.28], [6.17, -7.15, 4.29], [9.15, -2.93, 4.27], [9.15, -7.16, 4.26], [12.13, -2.96, 4.24], [12.13, -7.15, 4.25], [0.21, -2.94, 4.26], [0.22, -7.18, 4.25], [3.19, -0.85, 6.38], [3.22, -5.06, 6.32], [6.18, -0.85, 6.36], [6.19, -5.04, 6.33], [9.15, -0.84, 6.34], [9.16, -5.04, 6.34], [12.14, -0.84, 6.32], [12.11, -5.05, 6.29], [0.24, -0.84, 6.34], [0.2, -5.04, 6.27], [3.19, -7.1, 8.46], [3.13, -3.06, 8.44], [6.23, -7.17, 8.44], [6.2, -2.96, 8.45], [9.18, -7.17, 8.45], [9.17, -2.93, 8.48], [12.17, -7.19, 8.39], [12.12, -2.93, 8.4], [0.27, -7.11, 8.38], [0.21, -2.92, 8.43], [3.44, -5.08, 10.49], [3.36, -1.04, 10.47], [6.3, -5.06, 10.43], [6.09, -0.93, 10.42], [9.18, -5.16, 10.43], [9.24, -0.81, 10.56], [12.13, -4.97, 10.38], [12.19, -0.92, 10.35], [14.93, -5.0, 10.34], [15.16, -0.93, 10.55], [12.36, -5.0, 13.57], [7.87, -3.78, 12.13], [2.25, -3.87, 12.28], [9.44, -0.76, 12.81], [4.81, -8.42, 11.97], [14.69, -0.24, 12.88], [10.85, -6.97, 12.55], [6.9, -6.91, 12.38], [1.69, -6.9, 12.52], [10.33, -3.29, 12.69], [4.62, -2.87, 12.72], [13.53, -2.71, 12.74], [10.42, -8.2, 13.53], [5.85, -7.95, 13.12], [0.98, -7.83, 13.61], [8.85, -3.58, 13.39], [3.4, -3.64, 13.42], [13.29, -3.78, 13.96], [14.68, -4.39, 14.52], [9.45, -5.07, 13.98], [4.0, -5.04, 13.96], [11.92, -0.58, 13.99], [6.72, -0.74, 13.8], [2.1, -0.4, 14.24], [10.01, -7.44, 14.9], [5.12, -7.29, 14.42], [15.18, -6.99, 14.81], [8.08, -2.86, 14.6], [2.69, -2.92, 14.68], [12.59, -2.89, 15.13], [14.73, -5.64, 15.55], [9.56, -5.97, 15.38], [4.53, -5.98, 15.14], [12.1, -1.41, 15.48], [7.14, -1.59, 15.09], [2.22, -1.55, 15.35], [13.27, -5.86, 16.2], [8.12, -6.01, 16.03], [3.25, -6.32, 16.08], [10.65, -1.45, 16.12], [5.8, -2.02, 15.91], [0.77, -1.7, 16.04], [10.68, -5.31, 16.33], [5.63, -5.28, 16.11], [0.88, -5.28, 16.7], [8.09, -0.83, 16.17], [3.31, -1.18, 16.48], [13.23, -0.71, 16.39], [12.05, -5.5, 17.18], [6.96, -5.45, 17.01], [2.36, -5.62, 17.23], [9.4, -1.08, 17.08], [4.8, -1.44, 17.05], [14.6, -1.18, 17.14], [12.36, -4.13, 17.99], [7.42, -4.04, 17.64], [2.98, -4.24, 17.76], [9.71, -8.13, 17.88], [5.29, -0.0, 17.58], [15.17, 0.09, 17.95], [11.88, -6.71, 18.23], [6.8, -6.46, 18.25], [2.28, -6.66, 18.46], [9.26, -2.3, 18.11], [4.73, -2.43, 18.33], [14.33, -2.41, 18.15], [10.83, -7.69, 18.97], [6.03, -7.75, 18.84], [1.27, -7.74, 19.08], [8.39, -3.47, 18.81], [3.81, -3.58, 18.98], [13.46, -3.49, 18.97], [14.44, -4.65, 19.54], [9.33, -4.63, 19.42], [4.7, -4.68, 19.72], [11.59, -0.59, 19.45], [7.07, -0.36, 19.5], [2.17, -0.48, 19.72], [10.17, -6.94, 20.23], [4.99, -7.28, 19.99], [15.3, -7.02, 20.24], [7.53, -2.87, 20.03], [2.77, -2.98, 20.09], [12.78, -2.76, 20.22], [13.54, -7.14, 10.7], [4.67, -2.95, 2.17], [4.67, -7.18, 2.18], [7.64, -2.94, 2.13], [7.62, -7.16, 2.14], [10.64, -2.95, 2.15], [10.64, -7.16, 2.08], [13.6, -2.95, 2.12], [13.61, -7.18, 2.15], [1.7, -2.97, 2.2], [1.7, -7.16, 2.17], [4.7, -0.85, 4.26], [4.67, -5.06, 4.24], [7.65, -0.84, 4.23], [7.68, -5.05, 4.23], [10.65, -0.83, 4.22], [10.64, -5.06, 4.19], [13.61, -0.85, 4.23], [13.63, -5.06, 4.19], [1.71, -0.85, 4.22], [1.71, -5.06, 4.22], [4.7, -7.16, 6.41], [4.68, -2.96, 6.41], [7.67, -7.16, 6.4], [7.67, -2.94, 6.4], [10.64, -7.16, 6.36], [10.65, -2.94, 6.36], [13.64, -7.16, 6.36], [13.62, -2.94, 6.37], [1.72, -7.15, 6.36], [1.69, -2.96, 6.38], [4.81, -5.09, 8.48], [4.67, -0.86, 8.43], [7.69, -5.06, 8.44], [7.69, -0.83, 8.53], [10.65, -5.06, 8.44], [10.61, -0.84, 8.44], [13.59, -5.05, 8.34], [13.74, -0.81, 8.46], [1.75, -0.84, 8.56], [4.88, -3.01, 11.0], [7.68, -2.84, 10.62], [7.68, -7.24, 10.82], [10.68, -2.9, 10.87], [10.84, -7.18, 10.69], [13.61, -2.96, 10.84], [13.13, -0.92, 12.57], [1.74, -2.9, 10.89], [2.53, -7.3, 11.08], [10.93, -5.13, 12.64], [1.82, -5.16, 9.04]]}, "notes_on_the_results": {"doubts": ["For S in place of Al, with one Al vacancy, at the interface: the host can rebuild around it into a structure that is 0.08 eV lower in r²SCAN, at the relaxations' settings. That was set aside, so its forms here are only metastable, and a route through rebuilt ones might have a lower top.", "For S in place of Al, with one Al vacancy, at the interface: its route along [001] passes a form with an atom on another element's site, and such routes weren't sought systematically.", "For S in place of Al, with one Al vacancy, at the interface: its route along [1-10] passes a form with an atom on another element's site, and such routes weren't sought systematically.", "At the interface a lone Al vacancy's lowest route passes through antisites in r²SCAN. Those weren't sought systematically beside the guest, so the guest's barrier may be too high, and its values don't compare with that vacancy's."]}, "run_times": ["search for forms and paths on the learned potential PET-MAD (223 atoms): 11,945 s on 16 vCPUs (Intel Xeon).", "force constants on the learned potential PET-MAD, from which DFT's optimiser starts, 27 runs (223 atoms): 71 to 628 s each on 8 vCPUs (AMD EPYC, Intel Xeon).", "r²SCAN relaxations of forms, paths and saddles in the DFT code, 31 runs (223 atoms): 34 to 411 s each on one H100.", "search for forms and paths on the learned potential PET-MAD, 18 runs (127 to 223 atoms): 4 to 4,976 s each on 8 vCPUs (AMD EPYC, Intel Xeon).", "r²SCAN single point, with a search for lower electronic states, in the DFT code, 19 runs (127 to 224 atoms): 36 to 126 s each on one H100.", "PBEsol stresses of the perfect crystal, for its lattice, in the DFT code (2 atoms): 10 s on 16 vCPUs (AMD EPYC).", "PBEsol single point, with a search for lower electronic states, in the DFT code, 6 runs (127 to 223 atoms): 23 to 37 s each on one H100.", "RPBE stresses of the perfect crystal, for its lattice, in the DFT code (2 atoms): 8 s on 16 vCPUs (AMD EPYC).", "RPBE single point, with a search for lower electronic states, in the DFT code, 7 runs (127 to 224 atoms): 22 to 39 s each on one H100.", "PBEsol single point, with a search for lower electronic states, in the DFT code, 2 runs (128 to 224 atoms): 127 to 582 s each on 16 vCPUs (AMD EPYC).", "RPBE single point, with a search for lower electronic states, in the DFT code, in which at least one calculation stopped for want of memory (224 atoms): 576 s on 16 vCPUs (AMD EPYC).", "r²SCAN relaxations of forms, paths and saddles in the DFT code, 4 runs (127 atoms): 429 to 881 s each on 8 vCPUs (AMD EPYC 9755).", "r²SCAN single point, with a search for lower electronic states, in the DFT code (128 atoms): 35 s on one H200.", "RPBE single point, with a search for lower electronic states, in the DFT code (128 atoms): 123 s on 16 vCPUs (AMD EPYC)."]}